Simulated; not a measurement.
{"formula": "Cs2AgF4", "space_group": "I4/mmm", "property": "magnetic moments under pressure", "method": {"name": "r²SCAN, from cells of slightly less and more volume with the shape and atoms relaxed, at 0 K", "program": "dft", "known_error": "In our tests of r²SCAN on three strongly magnetic metals, the net moment's fall with pressure was within 12% of the measured one in two of them, but three times too small in YFe₂, and in 29 crystals whose d ln m/d ln V was 1 or more, another meta-GGA found no magnetic order in half, and typically differed by a factor of two in the rest."}, "notes": ["The remaining notes are on the crystal's structure and ground state.", "A real form can lie above another if it is made at high pressure or temperature. DFT can also misrank two forms, as r²SCAN puts rutile above anatase, and hcp Co above bcc.", "Without a U, r²SCAN can turn an insulating oxide or halide with moments into a metal.", "r²SCAN can give a metal moments that are too large, or that the real one lacks, and can choose the wrong order."], "caution": "The crystal's structure or ground state is in some doubt; see the notes after the results.", "values": {"log_moment_slope_with_log_volume": 0.05, "hydrostatic_bulk_modulus_GPa": 36.1}, "structure": {"cell": {"a": 4.501, "c": 14.425}, "sites": [["Cs", "4e", 0, 0, 0.3564], ["Ag", "2a", 0, 0, 0], ["F", "4c", 0, 0.5, 0], ["F", "4e", 0, 0, 0.1485]], "relaxed_in": "r²SCAN", "starting_structure": "a calculated one from the Materials Project"}, "ground_state": {"method": "r²SCAN", "program": "dft", "energy_above_hull_meV_per_atom": 12, "magnetic_order": "ferromagnetic", "kind_of_order_is_decided_in_this_method": false}, "notes_on_the_results": {"notes": ["With 2% less and more volume (steps of 0.02 in ln V), and the shape and atoms relaxed, in the same magnetic order, the pressure changes by +0.77 and −0.67 GPa, which is a bulk modulus of 36.1 GPa. Each 1% of volume changes a by 0.32% and c by 0.35%.", "The integral of the spin density's size, which is 0.16 μB per atom, changes by −0.13% when squeezed and by +0.09% when stretched, so d ln m/d ln V is 0.05. The net moment doesn't change.", "The remaining notes are on the crystal's structure and ground state.", "The crystal lies 12 meV per atom above another structure of this formula, one from the Materials Project in space group Cmce.", "The magnetic order is undecided, since the lowest states are too close to rank with confidence.", "The Ag ions lie on a symmetry axis and, by a rough count from the net moment, may have their d level partly filled, and no run started from a Jahn–Teller distortion that alternates from ion to ion. So r²SCAN could have missed a gap that needs such a distortion, or an order of the orbitals or charges."]}, "run_times": {"this_property": ["r²SCAN relaxation in a fixed cell, 7 runs (7 atoms, 800 k-points, spin-polarised): from 9 s (1 step) to 19 s (4 steps) on 16 vCPUs (AMD EPYC), summing to 95 s."]}}